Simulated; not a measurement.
{"formula": "Ag2MnTi2S6", "space_group": "P-31m", "property": "dielectric response", "method": {"name": "r²SCAN+U (U = 1.7 eV on Mn and 1.4 eV on Ti) finite displacements for the vibrations and the Born charges, by forces and Berry phases, and PBEsol+U (U = 3.9 eV on Mn) perturbation theory for the electronic permittivity, at 0 K, in its magnetic order and averaged over that order's domains", "program": "dft", "known_error": "In our tests on magnetic insulators, nearly all with a U, PBEsol's electronic permittivity on its own structures was typically 17% above the measured one (17 crystals, whose mean errors ran from 5 to 40%), and in CrN, where it stood in as it does here, both permittivities were about 35% above those of one measured film."}, "notes": ["The indices and the reflectance, at normal incidence, hold well below the gap and above the vibrations, and the polarisability is by Clausius and Mossotti's relation. A single permittivity is a mean over directions, and the single index and the reflectance follow from the mean electronic permittivity. The principal indices are listed lowest first, and the birefringence is their spread.", "Tensors have x along a and y in the plane of a and b, and a Born tensor is that of the atom at its site's listed position, with a row for each direction of the field.", "The listed frequencies are harmonic, at Γ and transverse, with each degenerate set given once. Stability away from Γ wasn't calculated.", "The remaining notes are on the crystal's structure and ground state.", "r²SCAN can choose the wrong magnetic order, or give one to a crystal that really has none."], "caution": "Some of these results are doubtful; see the notes after them.", "structure": {"cell": {"a": 6.156, "c": 6.41}, "sites": [["Ag", "2c", "1/3", "2/3", 0], ["Mn", "1b", 0, 0, 0.5], ["Ti", "2d", "1/3", "2/3", 0.5], ["S", "6k", 0.3399, 0, 0.2846]], "relaxed_in": "r²SCAN", "starting_structure": "a calculated one from the Alexandria database"}, "values": {"static_permittivity": 50.8, "electronic_permittivity": 17.4, "ionic_permittivity": 33.5, "refractive_index": 4.17, "principal_refractive_indices": [3.8, 4.34, 4.34], "birefringence": 0.54, "reflectance_below_the_gap": 0.376, "electronic_polarisability_Å3_per_formula_unit": 43.4, "static_permittivity_tensor": [[67.0, 0, 0], [0, 67.0, 0], [0, 0, 18.6]], "electronic_permittivity_tensor": [[18.8, 0, 0], [0, 18.8, 0], [0, 0, 14.4]], "born_charges_e": [{"site": "Ag", "mean": 1.4, "tensor": [[1.33, 0, 0], [0, 1.33, 0], [0, 0, 1.53]]}, {"site": "Mn", "mean": 2.26, "tensor": [[2.99, 0, 0], [0, 2.99, 0], [0, 0, 0.79]]}, {"site": "Ti", "mean": 6.06, "tensor": [[7.32, 0, 0], [0, 7.32, 0], [0, 0, 3.53]]}, {"site": "S", "mean": -2.86, "tensor": [[-2.14, 0, -0.19], [0, -4.62, 0], [-0.35, 0, -1.82]]}], "infrared_active_frequencies_cm-1": [40, 83, 114, 135, 159, 237, 240, 265, 325], "permittivity_that_each_adds": [0.17, 0.0, 0.58, 11.1, 20.5, 0.01, 0.29, 0.1, 0.8], "other_optical_frequencies_cm-1": [38, 61, 79, 177, 203, 246, 254, 265, 286, 310, 327], "highest_polar_longitudinal_frequency_cm-1": 352}, "ground_state": {"method": "r²SCAN", "program": "dft", "energy_above_hull_meV_per_atom": 30, "magnetic_order": "antiferromagnetic"}, "notes_on_the_results": {"notes": ["In r²SCAN the gap is under 0.3 eV, so the crystal was relaxed again in r²SCAN+U, with a U of 1.7 eV on Mn and 1.4 eV on Ti. These results are for that crystal, and the structure that is given is the one from which it began. The new cell is 2.3% larger, and its gap on the k-mesh is 0.74 eV.", "Perturbation theory here doesn't take r²SCAN with spin, so the electronic permittivity is PBEsol+U's, on the same structure. HSE06 gave no electronic permittivity. The response to a field didn't converge with the k-points of our usual mesh, and no finer one was run. So PBEsol stood in for HSE06, with a U of 3.9 eV on Mn. In our tests PBEsol+U's value was 8 to 34% above HSE06's in seven magnets, and 81% in one with a narrow gap, so it doesn't compare well with another crystal's in HSE06.", "Of the 33.5 that the ions add to the mean permittivity, 20.5 comes from the vibration at 159 cm⁻¹ (kinetic energy 48% S, 41% Mn and 11% Ti) and 11.1 from that at 135 cm⁻¹ (42% Ti, 31% Mn and 25% S). The lowest vibration that adds 0.1 or more is at 40 cm⁻¹ (60% Ag, 20% Ti and 16% S), and adds 0.17. The polar vibrations' mean frequency, weighted by what each adds and taken over inverse squares, is 145 cm⁻¹.", "The lowest optical vibration's kinetic energy is 97% Ag, and the highest one's 100% S.", "With so narrow a gap the electronic permittivity can be far off.", "The structure's symmetry forbids piezoelectricity.", "For comparison, the crystal was relaxed again and calculated wholly in PBEsol, with a U of 3.9 eV on Mn. Against the new cell's, its volume there is 5.4% smaller. Its gap on the k-mesh is then 0.37 eV. That gives a mean electronic permittivity of 20.04 and no firm static one, with the lowest vibration at 42i cm⁻¹. That relaxation, and any run in PBEsol with phonons or Berry phases, count in this record's times, but not in its values.", "A separate calculation in HSE06, on the structure that is given, and free to go on to a finer k-mesh, gave a mean electronic permittivity of 11.08. HSE06 was usually the nearer to measurement in our tests on magnets, so this record's electronic permittivity and indices may be too high by more than its known error says. But with so narrow a gap HSE06's can be far off too.", "The remaining notes are on the crystal's structure and ground state.", "The crystal's relaxation moved far from the starting structure.", "The crystal's relaxation began in space group C2/m with 11 atoms in the primitive cell, and ended within 0.03 Å of the higher symmetry of space group P-31m.", "Calculated moments can open a gap as narrow as this crystal's in one that is really a metal, as r²SCAN's do in TaSe₂, though a real gap may also be wider."]}, "run_times": {"this_property": ["r²SCAN+U single point (22 atoms, 24 k-points, spin-polarised): 30 s on 4 vCPUs (Intel Xeon).", "r²SCAN+U single point, 2 runs (22 atoms, spin-polarised): 42 s (144 k-points) and 50 s (96 k-points) on 16 vCPUs (Intel Xeon).", "r²SCAN+U relaxation (22 atoms, 45 k-points, spin-polarised, 5 steps): 20 s on 16 vCPUs (AMD EPYC).", "r²SCAN+U single point with band energies, 2 runs (22 atoms, 96 k-points, spin-polarised): 46 s (bands at 104 k-points) and 60 s (bands at 40 k-points) on 16 vCPUs.", "r²SCAN+U finite-difference Γ-point phonons with their ground state (22 atoms, 72 k-points, spin-polarised): 23 min on 16 vCPUs (Intel Xeon).", "r²SCAN+U single point with Berry-phase polarisation, 19 runs (22 atoms, 150 k-points, spin-polarised): 59 s to 3.9 min each on 16 vCPUs, summing to 43 min.", "HSE06 single point (22 atoms, 24 k-points, spin-polarised): 81 s on 16 vCPUs (Intel Xeon).", "HSE06 DFPT permittivity and Born charges with their ground state (22 atoms, 24 k-points, spin-polarised): 71 min on 32 vCPUs (Intel Xeon).", "PBEsol+U single point, 4 runs (22 atoms, spin-polarised): from 16 s (18 k-points, light settings) to 25 s (24 k-points) on 4 vCPUs (Intel Xeon), summing to 83 s.", "PBEsol+U single point, 3 runs (22 atoms, spin-polarised): from 24 s (96 k-points) to 66 s (144 k-points) on 16 vCPUs (Intel Xeon), summing to 2.0 min.", "PBEsol+U search for the lowest filling of the orbitals, 2 runs (22 atoms, spin-polarised, light settings): 16 s (9 k-points) and 20 s (12 k-points) on 4 vCPUs (Intel Xeon).", "PBEsol+U single point with band energies, 7 runs (22 atoms, 96 k-points, spin-polarised): from 22 s (bands at 10 k-points) to 83 s (bands at 104 k-points) on 16 vCPUs (Intel Xeon), summing to 5.8 min.", "PBEsol+U DFPT permittivity and Born charges with their ground state (22 atoms, 96 k-points, 490-point k-mesh for the density and further k-points of its own for the field's response, spin-polarised): 14 min on 32 vCPUs (Intel Xeon).", "PBEsol+U relaxation (22 atoms, 45 k-points, spin-polarised, 6 steps): 31 s on 16 vCPUs (Intel Xeon).", "PBEsol+U DFPT Γ-point phonons, permittivity and Born charges with their ground state (22 atoms, 96 k-points, 490-point k-mesh for the density and further k-points of its own for the field's response, spin-polarised): 16 min on 32 vCPUs (Intel Xeon).", "Together these used 75 vCPU-hours."]}}